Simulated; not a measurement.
{"material": "amorphous SiO₂/largely crystalline HfO₂ with an oxide layer of 75% Ac and 25% Pb", "family": "dipole layers between amorphous silica and largely crystalline hafnia", "design": {"dopant": "Pb", "codopant": "Ac", "share": 75}, "added_cations_1e14_per_cm2": {"Ac": 5.44, "Pb": 1.81}, "method": "Learned potentials made this structure. NEP89 quenched the two films, and PET-MAD relaxed them, and then, with every mass set to 25 u, melted the middle of the stack at 5000 K, held it at 3200 K for 4.5 ps, cooled it to 1400 K in 9 ps and then to 100 K, and relaxed it. r²SCAN at 500 eV (PAW, Γ point, dipole correction) then relaxed it for up to 12 steps, towards 0.12 eV/Å. Atoms tagged 0 stayed where the potentials put them, and those tagged 2 moved as one body. The undoped stacks' and crystalline oxides' values were calculated beforehand in the DFT code, with the same PAW files. A threshold shift is the vacuum step of a blank, which is the same stack with a layer of HfO₂, less this stack's.", "check_against_measurements": "This method missed its check: for six elements, differences between mean shifts were 0.32 V off, where 0.25 was allowed and predicting no change gives 0.44. That supports a large change's direction, and not its size. The other quantities are unchecked. No measured shift was compared for Ac. No measured shift was compared for Pb.", "limits": "There is no silicon channel, gate metal or fixed charge, and the layer was put at the interface by hand. The potentials have no explicit long-range electrostatics. PET-MAD's energies favour large dipoles more than r²SCAN's do, so it probably exaggerates differences between layers. The slab's free faces can set its gap. The melt's height is fixed by an assumed volume for each oxide, which the added thickness mostly repeats.", "note": "This is one small glass. Its step scatters from glass to glass by 0.6 to 1.2 V, depending on the layer, so only the mean of many is a prediction. A state's shares are as the DFT code divides it among the atoms, and another division would give other shares.", "zero_of_the_shifts": "The blank only adds HfO₂ to HfO₂, which should shift nothing, yet its vacuum step lies 0.26 ± 0.05 V from that of the stack with no layer, for an unknown cause. So the zero of these shifts is unsure by about that much, and those from the blank were mostly more negative than the measured ones.", "threshold_shift_of_all_cells_V": {"mean": -0.815, "standard_error": 0.072, "cells": 127, "mean_from_the_stack_with_no_layer": -0.549}, "r2SCAN": {"vacuum_step_hafnia_less_silica_eV": 1.357, "slab_gap_eV": 2.869, "highest_filled_state_shares": {"O": 0.95, "Si": 0.0, "Hf": 0.05, "Ac": 0.0, "Pb": 0.0}, "lowest_empty_state_shares": {"O": 0.69, "Si": 0.24, "Hf": 0.0, "Ac": 0.06, "Pb": 0.01}, "threshold_shift_V": -3.017, "largest_force_left_eV_per_angstrom": 0.906, "dopants": {"Ac": {"effective_coordination_number": 5.51, "oxygen_bond_angstrom": 2.507, "share_of_its_oxygens_on_Si": 0.4, "share_of_its_oxygens_on_Hf": 0.57}, "Pb": {"effective_coordination_number": 2.56, "oxygen_bond_angstrom": 2.218, "share_of_its_oxygens_on_Si": 0.33, "share_of_its_oxygens_on_Hf": 0.67}}, "Si_O_Si_bridges": 43, "oxygens_on_one_Si": 10, "O_O_bonds": 0}, "structure_from_the_learned_potentials": {"cell_angstrom": [10.5, 10.5, 30.0], "elements": "O O O O O O Si O O O O Si O Si O O O O O O Si Si O O O Si O O Si Si O O Si O O O Si Si O O O Si O Si O Si O O O O O Si Si Si O O Si Si O Si O Si O Si O O O Si O O O Si O Hf Hf O O Hf O Hf Hf O O Hf O O Hf O O O O O Hf Hf Hf O O O O O O Hf O Hf O O O Hf O Hf O Hf Hf Hf O O Hf O O O O O O Hf O O O O O O O O Hf O O O Hf Hf O O Hf Hf O O Ac O O Ac Pb O O O Ac O Ac Ac O O O Pb O Ac O", "tags": "0111001010010010101010111001010000101100101101000110011100100100110111011222112211222222211111112221222212221112211111212111122211211221212221111111111111111111111", "positions_angstrom": [[5.513, 0.102, 5.69], [9.598, 0.731, 10.017], [2.022, 9.009, 11.634], [6.38, 6.929, 10.159], [1.048, 9.253, 6.454], [4.401, 6.578, 8.579], [4.292, 3.695, 9.859], [0.268, 1.223, 5.649], [6.132, 9.624, 12.754], [9.171, 1.807, 7.636], [7.974, 6.078, 5.521], [2.849, 3.824, 14.648], [6.774, 4.021, 6.5], [9.333, 6.546, 8.263], [8.988, 2.888, 11.48], [2.059, 8.61, 8.768], [8.09, 8.778, 11.004], [5.366, 3.629, 8.581], [9.059, 6.531, 9.873], [2.837, 3.448, 9.141], [5.098, 7.703, 9.472], [8.251, 4.642, 6.3], [6.824, 4.389, 13.256], [6.885, 6.998, 14.484], [3.581, 4.877, 18.744], [6.03, 10.327, 8.705], [4.247, 4.987, 6.537], [6.417, 0.147, 10.246], [10.263, 1.562, 8.788], [2.627, 9.373, 10.169], [8.074, 7.434, 7.708], [4.642, 2.486, 6.282], [9.298, 1.867, 6.015], [9.106, 3.44, 5.578], [1.534, 2.989, 14.055], [2.879, 0.58, 6.19], [7.14, 9.985, 11.589], [2.438, 8.105, 12.995], [4.71, 0.629, 8.164], [7.489, 8.835, 5.594], [2.38, 4.997, 15.571], [4.408, 0.924, 6.574], [2.561, 0.553, 10.046], [1.716, 1.811, 12.926], [7.22, 0.104, 7.651], [3.862, 5.558, 12.254], [5.75, 8.758, 8.467], [9.016, 5.047, 7.689], [2.831, 7.26, 6.633], [2.252, 2.594, 11.566], [2.827, 0.819, 13.457], [1.318, 0.357, 6.57], [1.547, 7.996, 7.36], [2.09, 2.189, 10.011], [2.66, 6.599, 12.321], [4.128, 5.074, 10.707], [7.268, 7.373, 6.275], [4.265, 6.544, 6.957], [7.874, 6.326, 12.102], [5.257, 3.793, 6.968], [1.049, 0.831, 8.107], [6.669, 6.005, 13.258], [5.643, 7.14, 6.314], [7.098, 10.354, 6.039], [5.147, 2.776, 10.89], [4.112, 8.637, 10.345], [0.276, 7.023, 7.643], [9.464, 1.357, 11.542], [3.74, 8.363, 13.98], [0.573, 2.691, 9.595], [8.124, 0.929, 5.377], [7.866, 7.236, 10.759], [2.18, 10.054, 20.966], [0.387, 1.912, 24.192], [0.388, 7.167, 24.19], [5.64, 3.065, 24.614], [7.764, 4.224, 18.992], [7.32, 0.566, 20.483], [9.141, 8.316, 24.615], [9.138, 9.752, 23.086], [0.29, 0.863, 20.548], [6.017, 6.795, 19.476], [2.133, 8.314, 24.616], [7.387, 7.168, 24.195], [7.387, 0.663, 22.606], [3.887, 0.662, 22.604], [2.138, 4.501, 23.093], [5.638, 8.316, 24.623], [9.138, 5.874, 24.564], [8.077, 3.186, 16.628], [3.934, 10.167, 18.918], [9.195, 4.689, 21.093], [5.397, 8.636, 18.892], [7.326, 0.938, 16.228], [7.49, 5.595, 20.397], [0.214, 4.582, 18.92], [7.391, 3.389, 22.799], [3.888, 5.914, 22.608], [0.391, 5.905, 22.611], [9.077, 1.897, 20.007], [0.389, 3.38, 22.801], [3.887, 7.165, 24.195], [5.635, 0.625, 24.56], [2.137, 9.75, 23.085], [7.49, 9.479, 15.648], [0.388, 8.629, 22.792], [2.14, 5.872, 24.565], [5.639, 4.505, 23.089], [8.911, 6.966, 19.925], [3.967, 1.007, 20.441], [7.086, 9.728, 18.941], [5.637, 9.753, 23.091], [9.141, 4.503, 23.092], [2.136, 8.968, 19.202], [8.866, 0.92, 17.491], [9.132, 10.033, 20.98], [4.023, 5.878, 20.413], [3.676, 7.742, 19.817], [2.136, 3.062, 24.622], [0.519, 10.2, 18.994], [3.888, 3.388, 22.804], [7.333, 1.842, 14.433], [2.122, 4.985, 20.863], [2.022, 3.506, 19.165], [5.814, 1.906, 20.187], [9.137, 0.622, 24.559], [3.889, 8.636, 22.806], [0.387, 0.655, 22.607], [3.582, 2.232, 18.713], [5.566, 9.947, 20.968], [7.387, 5.915, 22.611], [5.19, 8.377, 16.903], [5.579, 8.744, 14.955], [9.138, 3.064, 24.618], [5.636, 5.874, 24.563], [8.22, 0.535, 12.163], [7.388, 1.919, 24.188], [0.152, 5.93, 20.389], [7.387, 8.636, 22.804], [2.136, 0.62, 24.557], [3.887, 1.915, 24.189], [9.343, 2.87, 18.23], [2.255, 9.129, 17.201], [3.916, 2.821, 15.332], [1.659, 7.129, 16.145], [0.946, 7.368, 19.14], [1.165, 8.03, 13.968], [3.341, 0.763, 16.672], [8.713, 3.525, 14.544], [9.855, 7.643, 16.245], [5.605, 4.716, 20.945], [5.239, 6.338, 12.6], [5.644, 3.528, 18.157], [0.821, 2.382, 17.971], [5.127, 1.68, 13.329], [9.207, 8.802, 18.268], [5.108, 0.136, 15.112], [1.964, 2.132, 20.646], [5.758, 1.41, 17.26], [9.079, 8.37, 14.366], [0.254, 1.18, 12.508], [7.253, 4.021, 10.725], [3.684, 4.306, 13.266]]}, "structure_after_r2SCAN": {"cell_angstrom": [10.5, 10.5, 30.0], "elements": "O O O O O O Si O O O O Si O Si O O O O O O Si Si O O O Si O O Si Si O O Si O O O Si Si O O O Si O Si O Si O O O O O Si Si Si O O Si Si O Si O Si O Si O O O Si O O O Si O Hf Hf O O Hf O Hf Hf O O Hf O O Hf O O O O O Hf Hf Hf O O O O O O Hf O Hf O O O Hf O Hf O Hf Hf Hf O O Hf O O O O O O Hf O O O O O O O O Hf O O O Hf Hf O O Hf Hf O O Ac O O Ac Pb O O O Ac O Ac Ac O O O Pb O Ac O", "tags": "0111001010010010101010111001010000101100101101000110011100100100110111011222112211222222211111112221222212221112211111212111122211211221212221111111111111111111111", "positions_angstrom": [[5.513, 0.102, 5.69], [9.622, 0.687, 9.992], [1.899, 9.028, 11.606], [6.406, 6.967, 10.123], [1.048, 9.253, 6.454], [4.401, 6.578, 8.579], [4.275, 3.698, 9.832], [0.268, 1.223, 5.649], [6.016, 9.666, 12.621], [9.171, 1.807, 7.636], [7.974, 6.078, 5.521], [2.814, 4.066, 14.481], [6.774, 4.021, 6.5], [9.333, 6.546, 8.263], [8.822, 2.931, 11.051], [2.059, 8.61, 8.768], [8.053, 8.91, 10.898], [5.366, 3.629, 8.581], [9.051, 6.597, 9.875], [2.837, 3.448, 9.141], [5.084, 7.716, 9.485], [8.251, 4.642, 6.3], [6.787, 4.616, 13.303], [6.617, 7.167, 14.531], [2.633, 5.207, 18.465], [6.03, 10.327, 8.705], [4.247, 4.987, 6.537], [6.388, 0.249, 10.195], [10.263, 1.562, 8.788], [2.58, 9.364, 10.19], [8.074, 7.434, 7.708], [4.642, 2.486, 6.282], [9.298, 1.867, 6.015], [9.106, 3.44, 5.578], [1.372, 3.434, 13.883], [2.879, 0.58, 6.19], [7.077, 10.077, 11.546], [2.216, 8.049, 12.979], [4.71, 0.629, 8.164], [7.489, 8.835, 5.594], [2.627, 5.323, 15.399], [4.408, 0.924, 6.574], [2.581, 0.547, 10.032], [1.455, 2.054, 12.985], [7.22, 0.104, 7.651], [3.825, 5.661, 12.133], [5.75, 8.758, 8.467], [9.016, 5.047, 7.689], [2.831, 7.26, 6.633], [2.264, 2.526, 11.595], [2.314, 0.95, 13.738], [1.318, 0.357, 6.57], [1.547, 7.996, 7.36], [2.101, 2.179, 10.027], [2.567, 6.625, 12.151], [4.194, 5.118, 10.618], [7.268, 7.373, 6.275], [4.265, 6.544, 6.957], [7.807, 6.587, 12.171], [5.257, 3.793, 6.968], [1.049, 0.831, 8.107], [6.562, 6.215, 13.28], [5.643, 7.14, 6.314], [7.098, 10.354, 6.039], [5.086, 2.773, 10.861], [4.08, 8.649, 10.336], [0.276, 7.023, 7.643], [9.322, 1.458, 11.42], [3.543, 8.416, 13.846], [0.593, 2.674, 9.597], [8.124, 0.929, 5.377], [7.873, 7.359, 10.752], [1.265, 10.342, 20.678], [-0.505, 2.183, 23.898], [-0.505, 7.438, 23.896], [4.748, 3.336, 24.319], [6.74, 4.492, 18.723], [6.458, 0.886, 20.21], [8.249, 8.588, 24.32], [8.246, 10.023, 22.792], [-0.573, 1.161, 20.145], [5.124, 7.064, 19.351], [1.24, 8.586, 24.322], [6.495, 7.439, 23.901], [6.494, 0.934, 22.311], [2.994, 0.934, 22.309], [1.245, 4.772, 22.799], [4.746, 8.587, 24.328], [8.246, 6.145, 24.269], [7.291, 3.502, 16.442], [3.078, 10.41, 18.685], [8.313, 4.881, 20.762], [4.58, 8.945, 18.852], [6.593, 1.076, 16.148], [6.564, 5.824, 20.167], [-0.621, 4.869, 18.55], [6.498, 3.66, 22.504], [2.995, 6.185, 22.314], [-0.502, 6.177, 22.316], [8.015, 2.209, 19.915], [-0.503, 3.651, 22.507], [2.994, 7.436, 23.9], [4.742, 0.896, 24.266], [1.244, 10.021, 22.791], [7.07, 9.6, 15.675], [-0.505, 8.901, 22.498], [1.248, 6.144, 24.27], [4.747, 4.776, 22.795], [8.03, 7.172, 19.686], [3.064, 1.3, 20.193], [6.252, 10.029, 18.678], [4.745, 10.024, 22.797], [8.249, 4.774, 22.798], [1.3, 9.216, 18.961], [8.115, 1.274, 17.37], [8.286, 10.31, 20.658], [3.15, 6.154, 20.154], [2.822, 8.029, 19.689], [1.243, 3.333, 24.327], [-0.319, 10.362, 18.68], [2.996, 3.659, 22.51], [6.766, 1.909, 14.302], [1.233, 5.204, 20.611], [1.173, 3.722, 19.076], [4.856, 2.146, 20.026], [8.244, 0.893, 24.264], [2.996, 8.907, 22.511], [-0.505, 0.927, 22.313], [2.622, 2.492, 18.341], [4.7, 10.133, 20.706], [6.494, 6.186, 22.316], [4.546, 8.554, 16.841], [5.212, 8.753, 15.038], [8.246, 3.335, 24.324], [4.743, 6.145, 24.269], [8.12, 0.658, 12.124], [6.496, 2.19, 23.894], [-0.744, 6.16, 20.114], [6.494, 8.908, 22.51], [1.244, 0.891, 24.263], [2.994, 2.186, 23.895], [8.354, 3.23, 18.223], [1.541, 9.141, 16.962], [3.704, 2.933, 15.179], [1.088, 6.921, 16.34], [0.153, 7.572, 18.958], [0.926, 7.848, 13.9], [2.786, 0.741, 16.349], [8.321, 3.409, 14.577], [9.322, 7.627, 16.131], [4.693, 4.955, 20.677], [5.19, 6.468, 12.464], [4.654, 3.837, 17.647], [-0.259, 2.437, 18.502], [4.707, 1.48, 13.073], [8.372, 8.976, 18.052], [4.778, 0.173, 15.025], [1.261, 2.41, 20.564], [5.044, 1.596, 17.181], [8.841, 8.612, 14.355], [0.01, 1.508, 12.506], [7.073, 4.253, 10.858], [3.682, 4.386, 13.096]]}, "run_times": ["melt and quench of 2 cells with the learned potential PET-MAD, 64 runs (163 atoms): 2,033 to 6,212 s each on 4 vCPUs (AMD EPYC, Intel Xeon).", "r²SCAN relaxation, 128 runs (163 atoms): 341 to 1,994 s each on 16 vCPUs (AMD EPYC, Intel Xeon).", "HSE06 single point, 4 runs (163 atoms): 802 to 1,280 s each on 16 vCPUs (AMD EPYC, Intel Xeon)."]}